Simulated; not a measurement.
{"formula": "Ti2NbIr", "space_group": "P4_2/mmc", "property": "orbital make-up of the electronic states", "method": {"name": "r²SCAN, with Löwdin's projections of the states", "program": "our DFT code", "known_error": "In our tests on 61 crystals, our DFT code and VASP agreed within 0.05 eV on a centre and 1 point on a share nine times in ten, but another choice of orbitals often changes a share by 10 to 60% of itself, and typically moves a centre by 0.1 eV, or by 0.3 for an early metal's d and 0.7 for a metal's p."}, "notes": ["Our DFT code projects the states on free atoms' orbitals, made orthogonal by Löwdin's method, and our own script averages over energy, so counts and shares are approximate.", "A shell's centre is the mean energy of the middle 80% of its filled states, over all its element's atoms, and its marks are the means around their 10% and 90% points. Its count includes its share of the bonds, so a formally empty shell has one too.", "Energies are from the Fermi level, and states are counted down to −12 eV, or −17 for Ti 3d and Nb 4d. A shell may have gaps between its marks, so its centre is a mean and needn't be a level. Weight in a distant band can pull a mark far out, and the centre too.", "Densities of states are of both spins, and are converged to about 5%, except beside narrow peaks and in dips. Those at the Fermi level are averaged over about 0.1 eV, so beside a steep edge they take in its tail.", "The rest of the states lies in shells that aren't named, such as most elements' outer s, or in no orbital, as between the atoms. Most metals' empty p shells aren't projected on, so their neighbours' counts and shares take in part of that weight.", "These states are calculated without spin–orbit coupling, which would split Ir 5d."], "caution": "The crystal's structure or ground state is in some doubt; see the notes after the results.", "structure": {"cell": {"a": 5.071, "c": 5.02}, "sites": [["Ti", "4j", 0.2492, 0, 0], ["Nb", "2f", 0.5, 0.5, 0.25], ["Ir", "2c", 0, 0.5, 0]], "relaxed_in": "r²SCAN", "starting_structure": "a calculated one from the Open Quantum Materials Database"}, "values": {"filled_shells": {"Ti 3d": {"electrons_per_atom": 2.9, "centre_eV": -1.5, "lower_mark_eV": -3.9, "upper_mark_eV": -0.3}, "Nb 4d": {"electrons_per_atom": 4.4, "centre_eV": -2.19, "lower_mark_eV": -4.4, "upper_mark_eV": -0.5}, "Ir 5d": {"electrons_per_atom": 7.9, "centre_eV": -3.24, "lower_mark_eV": -4.2, "upper_mark_eV": -1.6}}, "states_at_the_fermi_level_per_eV_per_atom": 0.72, "mean_states_per_eV_per_atom_in_ranges_from_the_fermi_level": {"−1.5 to 0 eV": 1.2, "−0.3 to 0 eV": 0.88, "0 to 0.3 eV": 0.67, "0 to 1.5 eV": 0.89}, "shares_at_the_fermi_level_percent": {"Ti 3d": 55, "Nb 4d": 20, "Ir 5d": 10, "the rest": 15}, "states_at_the_fermi_level_per_eV_per_atom_of_its_element": {"Ti 3d": 0.79, "Nb 4d": 0.57, "Ir 5d": 0.3}}, "ground_state": {"method": "r²SCAN", "program": "our DFT code", "energy_above_hull_meV_per_atom": 0, "magnetic_order": "antiferromagnetic", "kind_of_order_is_decided_in_this_method": false}, "notes_on_the_results": {"notes": ["Within 1.5 eV of the Fermi level the density of states, per eV and atom and averaged over about 0.1 eV, is highest (1.65) at −0.95 eV. It stays above half of that from −1.33 to −0.12 eV. Within 1.5 eV of the Fermi level it is lowest (0.61) at +0.60 eV.", "The remaining notes are on the crystal's structure and ground state.", "The magnetic order is undecided, since the lowest states are too close to rank with confidence. DFT often gives a metal weak moments that the real one lacks, so this one's may not be real."]}, "run_times": {"this_property": ["Our DFT code, r²SCAN single point with density of states (8 atoms, 7×7×7 k-mesh, 13×13×13 k-mesh for the density of states, spin-polarised): 41 s on 16 vCPUs (AMD EPYC)."]}}